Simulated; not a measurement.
{"formula": "Na5Dy4Si4O16F", "space_group": "I-4", "property": "Raman spectrum", "method": {"name": "harmonic modes at Γ, from force constants, Born charges and Raman tensors by perturbation theory in r²SCAN, with Placzek's formula for a powder's areas at 532 nm and 300 K, off resonance", "program": "Our DFT code, with our own scripts for the modes, their symmetries and their areas", "known_error": "In our tests on 40 insulators, half of 110 measured Raman lines were met within 1.4%, and nine in ten within 7%; the line of largest area was the one that is measured strongest in 8 of 10 crystals (whose spectra we took from memory), and no efficiency was set against a measured one."}, "notes": ["Strongest means of largest area. Widths aren't calculated, and a narrow line may stand taller.", "Only a few kinds of bond are examined in naming a mode's motion, so it may also stretch others.", "Our tests of these vibrations against measurement had no crystal with a partly filled 4f shell in the core.", "Stability away from Γ wasn't calculated.", "The remaining notes are on the crystal's structure and ground state.", "Dy is calculated as trivalent, with its 4f electrons held in the core, so their moment and levels are left out. Its PAW file is pslibrary's, regenerated with an added f projector that was set by agreement with VASP.", "The gap in r²SCAN is usually too narrow, but the 4f levels that are left out, above all Pr's and Tb's, can really lie inside a wide gap, and make the real one narrower still."], "values": {"lines_allowed_by_symmetry": 65, "strongest_line_cm-1": 858, "strongest_line_percent_of_area": 27, "strongest_line_efficiency_1e-9_per_cm_per_sr": 29, "total_efficiency_1e-9_per_cm_per_sr": 110, "lines": [{"frequency_cm-1": 85, "symmetry": "B", "area_percent_of_strongest": 2, "kinetic_energy_and_motion": "Na 59%, Dy 26%"}, {"frequency_cm-1": 87, "symmetry": "E", "area_percent_of_strongest": 15, "kinetic_energy_and_motion": "Dy 71%, O 23%"}, {"frequency_cm-1": 100, "symmetry": "B", "area_percent_of_strongest": "<1", "kinetic_energy_and_motion": "Na 78%"}, {"frequency_cm-1": 103, "symmetry": "A", "area_percent_of_strongest": 1, "kinetic_energy_and_motion": "Dy 64%, O 31%"}, {"frequency_cm-1": 110, "symmetry": "A", "area_percent_of_strongest": 1, "kinetic_energy_and_motion": "Dy 83%"}, {"frequency_cm-1": 112, "symmetry": "E", "area_percent_of_strongest": "<1", "kinetic_energy_and_motion": "Na 90%"}, {"frequency_cm-1": 114, "symmetry": "B", "area_percent_of_strongest": "<1", "kinetic_energy_and_motion": "Na 44%, Dy 44%"}, {"frequency_cm-1": 125, "symmetry": "A", "area_percent_of_strongest": 1, "kinetic_energy_and_motion": "O 50%, Dy 28%, Na 20%"}, {"frequency_cm-1": 130, "symmetry": "E", "area_percent_of_strongest": "<1", "kinetic_energy_and_motion": "Dy 48%, Na 34%"}, {"frequency_cm-1": 145, "symmetry": "B", "area_percent_of_strongest": 2, "kinetic_energy_and_motion": "O 54%, F 20%"}, {"frequency_cm-1": 153, "symmetry": "A", "area_percent_of_strongest": 3, "kinetic_energy_and_motion": "Na 68%, O 27%"}, {"frequency_cm-1": 155, "symmetry": "E", "area_percent_of_strongest": 2, "kinetic_energy_and_motion": "Na 45%, O 29%, Dy 22%"}, {"frequency_cm-1": 156, "symmetry": "B", "area_percent_of_strongest": 2, "kinetic_energy_and_motion": "Dy 41%, Na 33%, O 17%"}, {"frequency_cm-1": 158, "symmetry": "A", "area_percent_of_strongest": "<1", "kinetic_energy_and_motion": "Dy 75%"}, {"frequency_cm-1": 172, "symmetry": "E", "area_percent_of_strongest": "<1", "kinetic_energy_and_motion": "Na 54%, O 20%"}, {"frequency_cm-1": 177, "symmetry": "B", "area_percent_of_strongest": "<1", "kinetic_energy_and_motion": "O 50%, Na 32%"}, {"frequency_cm-1": 177, "symmetry": "E", "area_percent_of_strongest": 1, "kinetic_energy_and_motion": "O 50%, Na 33%"}, {"frequency_cm-1": 178, "symmetry": "A", "area_percent_of_strongest": "<1", "kinetic_energy_and_motion": "Na 83%"}, {"frequency_cm-1": 182, "symmetry": "A", "area_percent_of_strongest": 3, "kinetic_energy_and_motion": "O 82%; shifts SiO₄ groups"}, {"frequency_cm-1": 195, "symmetry": "B", "area_percent_of_strongest": "<1", "kinetic_energy_and_motion": "O 65%, Dy 23%; stretches Dy–O"}, {"frequency_cm-1": 200, "symmetry": "E", "area_percent_of_strongest": "<1", "kinetic_energy_and_motion": "Na 49%, Dy 22%, O 20%"}, {"frequency_cm-1": 212, "symmetry": "E", "area_percent_of_strongest": 1, "kinetic_energy_and_motion": "O 44%, Na 25%, Dy 16%"}, {"frequency_cm-1": 219, "symmetry": "A", "area_percent_of_strongest": 4, "kinetic_energy_and_motion": "O 45%, Na 29%, Si 20%; shifts SiO₄ groups"}, {"frequency_cm-1": 223, "symmetry": "B", "area_percent_of_strongest": 3, "kinetic_energy_and_motion": "Na 36%, O 33%, Dy 26%"}, {"frequency_cm-1": 228, "symmetry": "B", "area_percent_of_strongest": 3, "kinetic_energy_and_motion": "Na 47%, O 27%, Dy 17%"}, {"frequency_cm-1": 230, "symmetry": "E", "area_percent_of_strongest": 2, "kinetic_energy_and_motion": "O 55%, Na 19%"}, {"frequency_cm-1": 236, "symmetry": "E", "area_percent_of_strongest": 1, "kinetic_energy_and_motion": "O 48%, Na 33%"}, {"frequency_cm-1": 238, "symmetry": "B", "area_percent_of_strongest": 2, "kinetic_energy_and_motion": "O 41%, Na 33%"}, {"frequency_cm-1": 241, "symmetry": "A", "area_percent_of_strongest": 4, "kinetic_energy_and_motion": "O 51%, Na 39%"}, {"frequency_cm-1": 251, "symmetry": "A", "area_percent_of_strongest": 7, "kinetic_energy_and_motion": "O 67%, Si 20%; stretches Dy–O"}, {"frequency_cm-1": 269, "symmetry": "A", "area_percent_of_strongest": 3, "kinetic_energy_and_motion": "O 59%, Na 22%, Si 17%; shifts SiO₄ groups"}, {"frequency_cm-1": 270, "symmetry": "B", "area_percent_of_strongest": "<1", "kinetic_energy_and_motion": "F 51%, O 37%"}, {"frequency_cm-1": 277, "symmetry": "E", "area_percent_of_strongest": 5, "kinetic_energy_and_motion": "O 72%; stretches Dy–O"}, {"frequency_cm-1": 277, "symmetry": "B", "area_percent_of_strongest": 4, "kinetic_energy_and_motion": "O 85%; turns SiO₄ groups"}, {"frequency_cm-1": 307, "symmetry": "E", "area_percent_of_strongest": 33, "kinetic_energy_and_motion": "O 88%; turns SiO₄ groups"}, {"frequency_cm-1": 308, "symmetry": "A", "area_percent_of_strongest": 17, "kinetic_energy_and_motion": "O 80%; turns SiO₄ groups"}, {"frequency_cm-1": 320, "symmetry": "B", "area_percent_of_strongest": "<1", "kinetic_energy_and_motion": "O 67%, Si 29%; shifts SiO₄ groups"}, {"frequency_cm-1": 321, "symmetry": "E", "area_percent_of_strongest": 2, "kinetic_energy_and_motion": "F 61%, O 28%"}, {"frequency_cm-1": 382, "symmetry": "B", "area_percent_of_strongest": 1, "kinetic_energy_and_motion": "O 93%; bends SiO₄ groups"}, {"frequency_cm-1": 387, "symmetry": "A", "area_percent_of_strongest": 3, "kinetic_energy_and_motion": "O 97%; bends SiO₄ groups"}, {"frequency_cm-1": 393, "symmetry": "E", "area_percent_of_strongest": 29, "kinetic_energy_and_motion": "O 95%; bends SiO₄ groups"}, {"frequency_cm-1": 414, "symmetry": "B", "area_percent_of_strongest": 16, "kinetic_energy_and_motion": "O 93%; bends SiO₄ groups"}, {"frequency_cm-1": 418, "symmetry": "A", "area_percent_of_strongest": 7, "kinetic_energy_and_motion": "O 98%; bends SiO₄ groups"}, {"frequency_cm-1": 442, "symmetry": "E", "area_percent_of_strongest": "<1", "kinetic_energy_and_motion": "O 87%; bends SiO₄ groups"}, {"frequency_cm-1": 493, "symmetry": "B", "area_percent_of_strongest": 3, "kinetic_energy_and_motion": "O 66%, Si 32%; bends SiO₄ groups"}, {"frequency_cm-1": 497, "symmetry": "A", "area_percent_of_strongest": "<1", "kinetic_energy_and_motion": "O 72%, Si 27%; bends SiO₄ groups"}, {"frequency_cm-1": 507, "symmetry": "E", "area_percent_of_strongest": 2, "kinetic_energy_and_motion": "O 70%, Si 29%; bends SiO₄ groups"}, {"frequency_cm-1": 520, "symmetry": "A", "area_percent_of_strongest": 2, "kinetic_energy_and_motion": "O 74%, Si 25%; bends SiO₄ groups"}, {"frequency_cm-1": 523, "symmetry": "B", "area_percent_of_strongest": 3, "kinetic_energy_and_motion": "O 68%, Si 30%; bends SiO₄ groups"}, {"frequency_cm-1": 537, "symmetry": "E", "area_percent_of_strongest": 4, "kinetic_energy_and_motion": "O 74%, Si 25%; bends SiO₄ groups"}, {"frequency_cm-1": 547, "symmetry": "A", "area_percent_of_strongest": 14, "kinetic_energy_and_motion": "O 75%, Si 24%; bends SiO₄ groups"}, {"frequency_cm-1": 568, "symmetry": "E", "area_percent_of_strongest": 1, "kinetic_energy_and_motion": "O 86%; bends SiO₄ groups"}, {"frequency_cm-1": 570, "symmetry": "B", "area_percent_of_strongest": "<1", "kinetic_energy_and_motion": "O 89%; bends SiO₄ groups"}, {"frequency_cm-1": 858, "symmetry": "A", "area_percent_of_strongest": 100, "kinetic_energy_and_motion": "O 89%; stretches Si–O"}, {"frequency_cm-1": 861, "symmetry": "B", "area_percent_of_strongest": 2, "kinetic_energy_and_motion": "O 92%; stretches Si–O"}, {"frequency_cm-1": 869, "symmetry": "E", "area_percent_of_strongest": "<1", "kinetic_energy_and_motion": "O 91%; stretches Si–O"}, {"frequency_cm-1": 903, "symmetry": "E", "area_percent_of_strongest": 9, "kinetic_energy_and_motion": "O 65%, Si 35%; stretches Si–O antisymmetrically"}, {"frequency_cm-1": 910, "symmetry": "A", "area_percent_of_strongest": 11, "kinetic_energy_and_motion": "O 67%, Si 33%; stretches Si–O antisymmetrically"}, {"frequency_cm-1": 912, "symmetry": "B", "area_percent_of_strongest": 3, "kinetic_energy_and_motion": "O 60%, Si 40%; stretches Si–O antisymmetrically"}, {"frequency_cm-1": 926, "symmetry": "A", "area_percent_of_strongest": "<1", "kinetic_energy_and_motion": "O 58%, Si 42%; stretches Si–O antisymmetrically"}, {"frequency_cm-1": 933, "symmetry": "B", "area_percent_of_strongest": 2, "kinetic_energy_and_motion": "O 58%, Si 42%; stretches Si–O antisymmetrically"}, {"frequency_cm-1": 933, "symmetry": "E", "area_percent_of_strongest": 14, "kinetic_energy_and_motion": "O 57%, Si 42%; stretches Si–O antisymmetrically"}, {"frequency_cm-1": 967, "symmetry": "E", "area_percent_of_strongest": 1, "kinetic_energy_and_motion": "O 59%, Si 41%; stretches Si–O antisymmetrically"}, {"frequency_cm-1": 976, "symmetry": "B", "area_percent_of_strongest": 11, "kinetic_energy_and_motion": "O 61%, Si 39%; stretches Si–O antisymmetrically"}, {"frequency_cm-1": 978, "symmetry": "A", "area_percent_of_strongest": 6, "kinetic_energy_and_motion": "O 58%, Si 42%; stretches Si–O antisymmetrically"}], "optical_modes_by_where_symmetry_allows_them": {"Raman": "21A", "Raman and infrared": "22B + 22E"}, "mean_electronic_permittivity": 2.97}, "structure": {"cell": {"a": 11.538, "c": 5.396}, "sites": [["Na", "2a", 0, 0, 0], ["Na", "8g", 0.0891, 0.3946, 0.4897], ["Dy", "8g", 0.1155, 0.8179, 0.4759], ["Si", "8g", 0.1039, 0.247, 0.9888], ["O", "8g", 0.0336, 0.2071, 0.7414], ["O", "8g", 0.0488, 0.1853, 0.2322], ["O", "8g", 0.1097, 0.3873, 0.0179], ["O", "8g", 0.2034, 0.7636, 0.0676], ["F", "2b", 0, 0, 0.5]], "relaxed_in": "r²SCAN", "starting_structure": "a calculated one from the Materials Project"}, "ground_state": {"method": "r²SCAN", "program": "our DFT code", "energy_above_hull_meV_per_atom": 0, "magnetic_order_without_4f_moments": "none"}, "notes_on_the_results": {"notes": ["In the vibration at 858 cm⁻¹, with the largest move of an atom taken as 0.1 Å, the first-order changes of length include +0.01 to +0.13 Å for Si–O (1.62 to 1.64 Å long), −0.05 to 0.00 Å for Dy–O (2.26 to 2.51 Å long, and changing most at 2.31) and −0.10 to +0.01 Å for Na–O (2.33 to 2.79 Å long, and changing most at 2.33).", "For the three strongest lines, the sites with at least 15% of the kinetic energy are: O4 (49%), O2 (19%) and O3 (15%) in the A line at 858 cm⁻¹; O4 (49%) and O1 (25%) in the E line at 307 cm⁻¹; O2 (34%), O1 (28%) and O3 (21%) in the E line at 393 cm⁻¹. An element's sites are numbered in the structure's order.", "Polar modes are given at their transverse frequencies, with only the Raman area that is scattered within about 15 cm⁻¹ of those. Their longitudinal and oblique waves scatter at other frequencies, up to 1039 cm⁻¹, and are left out of the lines, the total and the shares."]}, "run_times": {"this_property": ["Our DFT code, r²SCAN DFPT Γ-point phonons, permittivity and Born charges with their ground state (30 atoms, 24 k-points): 22 min on 16 vCPUs (Intel Xeon).", "Our DFT code, r²SCAN DFPT Raman tensors and χ⁽²⁾ with their ground state (30 atoms, 3×3×3 k-mesh, 4×4×4 k-mesh for the field's response in a reduced basis): 9.0 min on 16 vCPUs (AMD EPYC).", "Together these used 8.4 vCPU-hours."]}}